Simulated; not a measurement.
{"formula": "MnCl2·2H2O", "space_group": "C2/m", "property": "electronic permittivity and Born charges", "method": {"name": "HSE06 perturbation theory, with the ions held, on the structure from r²SCAN+U+rVV10 (U = 1.7 eV on Mn), in its magnetic order", "program": "dft", "known_error": "In our tests of HSE06 on 15 magnetic insulators, beside four in which it gave no value or didn't finish, the electronic permittivity was typically 6% from the measured one, and no crystal's mean error was much over 10%, except in two compounds of Eu, whose values were 20 and 51% too high, but no tested crystal was molecular or hydrogen-bonded or was made of layers or chains."}, "notes": ["The indices and the reflectance, at normal incidence, hold well below the gap and above the vibrations, and the polarisability is by Clausius and Mossotti's relation. A single permittivity is a mean over directions, and the single index and the reflectance follow from the mean electronic permittivity. The principal indices are listed lowest first, and the birefringence is their spread.", "Tensors have x along a and y in the plane of a and b, and a Born tensor is that of the atom at its site's listed position, with a row for each direction of the field.", "The structure's stability wasn't tested in HSE06.", "The remaining notes are on the crystal's structure and ground state.", "In our tests on oxides of divalent Mn or Ni, the gap in r²SCAN with a U was mostly too narrow, by up to 1.8 eV.", "r²SCAN+U+rVV10 can choose the wrong magnetic order, or give one to a crystal that really has none."], "caution": "Some of these results are doubtful; see the notes after them.", "structure": {"cell": {"a": 7.232, "b": 8.659, "c": 3.666, "beta": 97.5}, "sites": [["Mn", "2a", 0, 0, 0], ["O", "4g", 0, 0.2457, 0], ["H", "8j", 0.0825, 0.3126, 0.1608], ["Cl", "4i", 0.2478, 0, 0.5517]], "relaxed_in": "r²SCAN+U+rVV10 (U = 1.7 eV on Mn)", "starting_structure": "a measured one from the Crystallography Open Database"}, "values": {"electronic_permittivity": 2.7, "refractive_index": 1.64, "principal_refractive_indices": [1.602, 1.621, 1.704], "birefringence": 0.101, "reflectance_below_the_gap": 0.059, "electronic_polarisability_Å3_per_formula_unit": 9.82, "electronic_permittivity_tensor": [[2.72, 0, 0.13], [0, 2.57, 0], [0.13, 0, 2.81]], "born_charges_e": [{"site": "Mn", "mean": 2.31, "tensor": [[2.18, 0, -0.03], [0, 2.14, 0], [0.04, 0, 2.6]]}, {"site": "O", "mean": -1.17, "tensor": [[-1.05, 0, -0.22], [0, -1.41, 0], [-0.19, 0, -1.04]]}, {"site": "H", "mean": 0.59, "tensor": [[0.61, 0.3, 0.2], [0.28, 0.59, 0.28], [0.17, 0.23, 0.56]]}, {"site": "Cl", "mean": -1.16, "tensor": [[-1.27, 0, -0.16], [0, -0.85, 0], [-0.17, 0, -1.38]]}]}, "measured": ["Measured: refractive index 1.666 (at 589 nm, greatest principal value, 293 K).", "Measured: refractive index 1.664 (at 589 nm, greatest principal value, grain immersion in white light)."], "ground_state": {"method": "r²SCAN+U+rVV10", "program": "dft", "energy_above_hull_meV_per_atom": 0, "magnetic_order": "antiferromagnetic"}, "notes_on_the_results": {"notes": ["Those differ slightly, which adds to the error of any difference between the runs, and can by itself fail a check.", "The field's k-mesh was a little too coarse. So HSE06's response is corrected by half of the change that PBEsol+U shows from that mesh to a converged one, since HSE06's electronic permittivity changed by about that share in our tests. Uncorrected, the mean electronic permittivity is 2.69."]}, "run_times": {"this_property": ["HSE06 single point (18 atoms, 16 k-points, spin-polarised): 11 s on 16 vCPUs (AMD EPYC).", "HSE06 DFPT permittivity and Born charges with their ground state (18 atoms, 16 k-points, spin-polarised): 13 min on 16 vCPUs (AMD EPYC).", "PBEsol+U single point (18 atoms, 45 k-points, spin-polarised): 9 s on 4 vCPUs (AMD EPYC).", "PBEsol+U single point (18 atoms, 192 k-points, spin-polarised): 8 s on 16 vCPUs (AMD EPYC).", "PBEsol+U single point with band energies, 2 runs (18 atoms, 192 k-points, spin-polarised): 8 s (bands at 15 k-points) and 13 s (bands at 100 k-points) on 16 vCPUs (AMD EPYC).", "PBEsol+U DFPT permittivity and Born charges with their ground state (18 atoms, 16 k-points, spin-polarised): 29 s on 16 vCPUs (AMD EPYC).", "PBEsol+U DFPT permittivity and Born charges with their ground state (18 atoms, 45 k-points, further k-points of its own for the field's response, spin-polarised): 19 s on 16 vCPUs (AMD EPYC).", "Together these used 3.7 vCPU-hours."]}}